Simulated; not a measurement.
{"formula": "SrNi2V2O8", "space_group": "I4_1cd", "property": "electric field gradients and quadrupole couplings", "method": {"name": "r²SCAN+U (U = 2.4 eV on Ni and 1 eV on V)", "program": "our DFT code", "known_error": "In our tests on 74 crystals, none a known magnet or with a U, 83 quadrupole couplings lay typically 10% from the measured ones, but small ones can be far off, and in four salts with nearly degenerate d orbitals Fe's Mössbauer splittings were mostly 1.6 to 3 times too large."}, "notes": ["The gradients are for atoms at rest. Vzz is the tensor's principal value of largest size. A coupling is the size of eQVzz/h, for the isotope's tabulated quadrupole moment Q (Stone, IAEA, INDC(NDS)-0833, 2021). A site's number counts its element's sites in the structure's order.", "The gradient at Ni is less sure than the known error says. In our repeats of gradients over 0.3 × 10²¹ V/m² that passed our other checks, our DFT code's and VASP's sizes differed by over a quarter at 17 of 48 sites of Ni and 12 of 44 of Ir, against 4% of all others.", "The gradients are those of the magnetic state, whose order, uneven filling of the orbitals or slight distortion can give a site a gradient or an asymmetry that the structure's symmetry forbids. Where it makes a site's atoms differ, the largest is given. An NQR line leaves out the hyperfine field of that order, which would split it.", "The remaining notes are on the crystal's structure and ground state.", "In our tests on oxides of divalent Mn or Ni, the gap in r²SCAN with a U was mostly too narrow, by up to 1.8 eV.", "r²SCAN+U can choose the wrong magnetic order, or give one to a crystal that really has none."], "caution": "Some of these results are doubtful; see the notes after them.", "structure": {"cell": {"a": 12.179, "c": 8.335}, "sites": [["Sr", "8a", 0, 0, 0], ["Ni", "16b", 0.1666, 0.17, 0.2809], ["V", "16b", 0.0797, 0.2592, 0.9097], ["O", "16b", 0.0037, 0.3521, 0.5035], ["O", "16b", 0.0015, 0.171, 0.3088], ["O", "16b", 0.1605, 0.3314, 0.7741], ["O", "16b", 0.1573, 0.1795, 0.0401]], "relaxed_in": "r²SCAN+U (U = 2.4 eV on Ni and 1 eV on V)", "starting_structure": "a measured one from the Crystallography Open Database"}, "values": {"sites": {"Sr": {"Vzz_1e21_V_per_m2": -1.8, "asymmetry": 1.0, "isotope": "87Sr", "quadrupole_coupling_size_MHz": 13.3, "highest_NQR_line_MHz": 2.02}, "Ni": {"Vzz_1e21_V_per_m2": -2.07, "asymmetry": 0.23, "isotope": "61Ni", "quadrupole_coupling_size_MHz": 8.12, "highest_NQR_line_MHz": 4.1}, "V": {"Vzz_1e21_V_per_m2": -1.63, "asymmetry": 0.48, "Vzz_axis": "at 81° to its shortest bond (to O)", "isotope": "51V", "quadrupole_coupling_size_MHz": 2.05, "highest_NQR_line_MHz": 0.429}, "O1": {"Vzz_1e21_V_per_m2": 2.58, "asymmetry": 0.1, "isotope": "17O", "quadrupole_coupling_size_MHz": 1.6, "highest_NQR_line_MHz": 0.479}, "O2": {"Vzz_1e21_V_per_m2": 2.94, "asymmetry": 0.07, "isotope": "17O", "quadrupole_coupling_size_MHz": 1.82, "highest_NQR_line_MHz": 0.546}, "O3": {"Vzz_1e21_V_per_m2": 3.51, "asymmetry": 0.98, "isotope": "17O", "quadrupole_coupling_size_MHz": 2.17, "highest_NQR_line_MHz": 0.576}, "O4": {"Vzz_1e21_V_per_m2": 3.54, "asymmetry": 0.88, "isotope": "17O", "quadrupole_coupling_size_MHz": 2.19, "highest_NQR_line_MHz": 0.591}}}, "ground_state": {"method": "r²SCAN+U", "program": "our DFT code", "energy_above_hull_meV_per_atom": 0, "magnetic_order": "antiferromagnetic"}, "notes_on_the_results": {"notes": ["By Löwdin's projections, V's d orbitals hold 3.25 electrons, and dxy + dx²−y² − (dxz + dyz)/2 − dz² is +0.01, with z along the axis of Vzz. These counts move charge from anions to cations, so they compare only between sites with like neighbours, and to about 0.03 electron. A positive imbalance makes Vzz more positive, but uneven p orbitals, which aren't counted, often outweigh it.", "Where the asymmetry is near 1, Vzz's sign and axis say little."]}, "run_times": {"this_property": ["Our DFT code, r²SCAN+U single point with electric field gradients (52 atoms, 81 k-points, spin-polarised): 8.2 min on 16 vCPUs (Intel Xeon).", "Our DFT code, r²SCAN+U single point (52 atoms, 81 k-points, spin-polarised): 4.1 min on 16 vCPUs (AMD EPYC).", "Together these used 3.3 vCPU-hours."]}}